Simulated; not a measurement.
{"formula": "Na2RuO3", "space_group": "C2/c", "property": "Bader charges", "method": {"name": "r²SCAN, with Bader's analysis of the density", "program": "our DFT code", "known_error": "In our tests on over 100 crystals, our DFT code's and VASP's mean charges of an element differed by 0.01 e in the median, and by about 0.3 e at most, in perchlorates, where our DFT code's match a calculation with all the electrons."}, "notes": ["A Bader charge is not an oxidation state: in a salt it's usually smaller, and in an alloy it also counts how the atoms share the space.", "Our own script averages the atoms' charges, and gives any maximum of the density on a bond between two like atoms of a non-metal or metalloid to those atoms.", "The remaining notes are on the crystal's structure and ground state.", "r²SCAN can choose the wrong magnetic order, or give one to a crystal that really has none."], "caution": "The crystal's structure or ground state is in some doubt; see the notes after the results.", "values": {"mean_charges_e": {"Na": 0.86, "Ru": 1.76, "O": -1.16}, "mean_basin_volumes_Å3": {"Na": 7.6, "Ru": 11.3, "O": 13.4}}, "structure": {"cell": {"a": 5.424, "b": 9.311, "c": 10.711, "beta": 99.79}, "sites": [["Na", "4c", 0.25, 0.25, 0], ["Na", "4e", 0, 0.5854, 0.25], ["Na", "8f", 0.2386, 0.4201, 0.5012], ["Ru", "4e", 0, 0.2525, 0.25], ["Ru", "4e", 0, 0.9173, 0.25], ["O", "8f", 0.0979, 0.0852, 0.1473], ["O", "8f", 0.1438, 0.4004, 0.146], ["O", "8f", 0.1446, 0.2295, 0.6466]], "relaxed_in": "r²SCAN", "starting_structure": "a measured one from the Crystallography Open Database"}, "ground_state": {"method": "r²SCAN", "program": "our DFT code", "energy_above_hull_meV_per_atom": 0, "magnetic_order": "antiferromagnetic"}, "notes_on_the_results": {"notes": ["The remaining notes are on the crystal's structure and ground state.", "In its magnetic order, a distortion strains the crystal by up to 0.8% and shifts atoms by up to 0.05 Å, which is averaged out in the structure that is given.", "Without a U, the gap in r²SCAN of a compound with moments on an open d shell can be several times too narrow.", "The ground state leaves out spin–orbit coupling, which is strong on Ru, and can change or remove the moments, and with them the order and any gap."]}, "run_times": {"this_property": ["Our DFT code, r²SCAN single point with Bader charges (48 atoms, 72 k-points, spin-polarised): 2.3 min on 16 vCPUs (AMD EPYC)."]}}